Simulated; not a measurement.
{"formula": "BaAl2O(BO3)2", "space_group": "R32", "property": "point defect", "of": {"defect": "Ni on Al's site"}, "method": {"name": "r²SCAN supercell at one k-point, searched from several starting structures in PBEsol, relaxed in VASP, given its energies by single points in our DFT code, corrected for its size, and set against HSE06's band edges", "program": "VASP 6.6.1 for the supercells' structures, with our DFT code for their energies, our DFT code for the band edges and the permittivity, and pydefect 0.10.1 for the correction", "known_error": "Twenty-nine levels of Ti to Cu, nearly all in tetrahedral semiconductors, were 0.2 eV from measured ones on average, but both in gaps of over 3.5 eV were 0.8 too high; formation energies were 0.5 eV off for Schottky and Frenkel pairs, nearly all in halides, and a like calculation of neutral oxygen vacancies was 0.8 eV off. All those tests but the oxygen vacancies' had VASP's energies for the supercells, and not our DFT code's. The cells weren't relaxed again in our DFT code, which would usually change the energies only slightly. A capture's relaxation and emission peak are more sensitive to that."}, "notes": ["Charges from +1 to −3 were calculated, in a supercell of 48 atoms whose images lie 10.0 Å apart. There, at one mean-value k-point, away from Γ, VASP relaxed 28 defect structures with PBEsol, and then, with r²SCAN, the best at each charge that the defect held. A relaxation stops, often at its first step in the second functional, once it is predicted to gain under 4 meV more in the first or 8 meV in the second, and that gain is counted. One that runs out of steps may have up to 50 meV left. The size correction (after Kumagai and Oba) uses a static permittivity of 4.9 to 6.2 by axis.", "The remaining notes are on the crystal's structure and ground state.", "The gap in r²SCAN is typically 20 to 30% too narrow, by our tests."], "caution": "Some of these results are doubtful; see the notes after them.", "values": {"host_band_gap_eV": 6.39, "stable_charges": [1, 0, -1, -2], "transition_levels": [{"charges": "+1/0", "above_valence_band_eV": 0.79, "below_conduction_band_eV": 5.6}, {"charges": "0/-1", "above_valence_band_eV": 3.07, "below_conduction_band_eV": 3.32}, {"charges": "-1/-2", "above_valence_band_eV": 6.28, "below_conduction_band_eV": 0.11}], "formation_energy_with_fermi_level_at_valence_band_top_eV": {"+1": 0.7, "0": 1.48, "-1": 4.55, "-2": 10.82, "-3": 17.84}, "formation_energy_with_fermi_level_in_mid_gap_eV": 1.35, "growth_for_these_energies": {"favours_the_defect": "most", "chemical_potentials_from_elements_at_0_K_eV": {"Ni": -1.32, "Al": -6.62}, "in_equilibrium_with": ["the phases into which the crystal would decompose, in its place", "O₂ gas at 1000 K and 1 bar", "solid Al₂O₃ from the Materials Project", "solid NiAl₂O₄ from OQMD"]}, "unpaired_electrons": {"+1": 4, "0": 3, "-1": 2, "-2": 1}, "capture_of_a_carrier": {"charge_before": 0, "captures": "electron", "zero_phonon_line_eV": 3.32, "relaxation_energy_eV": 1.4, "mean_phonon_energy_meV": 85, "huang_rhys_factor": null, "classical_barrier_to_nonradiative_capture_eV": 0.66, "emission_peak_if_radiative_eV": 1.92, "emission_width_at_300_K_eV": 0.84}}, "structure": {"cell": {"a": 5.022, "c": 24.519}, "sites": [["Ba", "3a", 0, 0, 0], ["Al", "6c", 0, 0, 0.4315], ["B", "6c", 0, 0, 0.2632], ["O", "3b", 0, 0, 0.5], ["O", "18f", 0.0269, 0.5748, 0.9328]], "relaxed_in": "r²SCAN", "starting_structure": "a calculated one from the Materials Project"}, "ground_state": {"method": "r²SCAN", "program": "our DFT code", "energy_above_hull_meV_per_atom": 18, "magnetic_order": "none"}, "notes_on_the_results": {"notes": ["Aligned by the mean electrostatic potential, HSE06's valence-band top lies 0.82 eV below r²SCAN's, and its conduction-band bottom 0.31 eV above r²SCAN's, whose gap is 5.26 eV with the supercell's settings. Unless it is said below, a deep level stays put while those edges move, so its depth changes by that edge's shift.", "The formation energies and levels are from single points in our DFT code with r²SCAN, at the same k-point, on the structures that VASP relaxed: the perfect cell's and the defect's at charges of +1, 0, −1, −2 and −3. The elements' energies are our DFT code's too, as the chemical potentials are. The structures, the spins, the orbitals that decide which states count and the relaxation that follows a capture are VASP's. So are r²SCAN's own gap and band edges above, and the energy by which the perfect crystal traps a carrier, which therefore compares only roughly with the energies here.", "At a charge of −1, with two unpaired electrons and 86% of the atoms' spin on one Ni, it has 4 O at 1.78 to 1.98 Å, where Al had 4 O at 1.68 to 1.77 Å. At a charge of −2, with one unpaired electron and 91% of the atoms' spin on one Ni, it has 3 O at 1.79 to 2.08 Å, where Al had 4 O at 1.68 to 1.77 Å (of which 1 O is now 2.83 Å away), and lies 0.6 Å off the site, and 2 O atoms have moved 0.7 to 0.9 Å away from the defect's site. At a charge of 0, with three unpaired electrons and 70% of the atoms' spin on one Ni, it has 4 O at 1.74 to 1.87 Å, where Al had 4 O at 1.68 to 1.77 Å. At a charge of +1, with four unpaired electrons and 55% of the atoms' spin on one Ni, it has 4 O at 1.72 to 1.84 Å, where Al had 4 O at 1.68 to 1.77 Å.", "At a charge of −3 it or the atoms near it can rearrange, but the best such structure that was found misses being stable by 0.63 eV where it comes nearest: it has 2 O at 1.78 to 1.86 Å and 1 B at 2.00 Å, where Al had 4 O at 1.68 to 1.77 Å (of which 2 O are now 3.13 to 3.18 Å away), and lies 1.1 Å off the site, and 3 O atoms have moved 0.8 to 1.0 Å away from the defect's site.", "These energies put the crystal 18 meV per atom above its competing phases of other formulas, which is within the functional's error, so it is taken as level with them, which narrows the chemical potentials' range or fixes them.", "At a charge of 0 the defect can capture an electron from the conduction-band bottom, which frees 3.32 eV. The atoms then move, by 7.1 amu^½ Å in mass-weighted distance, and give 1.40 eV to phonons, so the emission peaks at 1.92 eV. Of that relaxation, 0.54 eV is the correction for the cell's size, mostly for the ions' polarisation beyond it. The motion and its forces are only those within the cell. By the forces that set off that motion, the phonons' mean energy is 85 meV, and so the Huang–Rhys factor is 17. That makes the band 0.81 eV wide at half its height in the cold, and 0.84 eV at 300 K. The two states' parabolas cross 0.66 eV up, which is the classical barrier to capture without light. Any error in HSE06's gap passes into these energies. Stiff modes rule the phonons' mean energy, and far softer ones the atoms' motion, so that Huang–Rhys factor can't be trusted. This isn't the light of a transition within Ni's own d or f shells, which wasn't calculated. The electron is taken from its band's edge, though by this method it first traps itself in this crystal, by perhaps 0.16 eV, which would lower the zero-phonon line by as much. In our tests in GaN, this method's emission peaks were 0.15 to 0.9 eV too low.", "Where Ni has a partly filled d or f shell, its levels are less sure, since r²SCAN misplaces such a shell. That near the conduction-band bottom, and at so high a charge, (−1/−2) may not lie in the gap at all, given the error of the correction for the cell's size.", "O₂ is taken as no richer than at 1000 K and 1 bar, and all else is at 0 K. With the Fermi level less than 1.84 eV below the conduction-band bottom its energy is below zero, so it would form until it had pushed the Fermi level back.", "The size correction reaches 3.6 eV, so the energy at a charge of −2 and −3 is less sure. The level (+1/0) lies inside r²SCAN's own valence band, and would leave the gap if it moved with that edge to HSE06's. The level (−1/−2) lies inside r²SCAN's own conduction band, and would leave the gap if it moved with that edge to HSE06's. By this method, the last hole at a charge of +1 is bound hardly more deeply, if at all, than one that traps itself in the perfect crystal, which gains 1.17 eV with its self-interaction avoided. So it may belong or pass to the host, and that charge may not be stable. By this method, the last electron at a charge of −2 is bound hardly more deeply, if at all, than one that traps itself in the perfect crystal, which gains perhaps 0.16 eV with its self-interaction avoided. So it may belong or pass to the host, and that charge may not be stable. Only the nearest neighbours are listed, so longer bonds may be left out. HSE06 often makes so wide a gap too narrow, by a few tenths of an eV or, in the widest, by over 2 eV, so levels may lie further from one edge or both than is given, and one just inside the true gap may be missed. The edges' error also passes into the formation energies of charged states, and of those with a shallow or localised carrier."]}, "run_times": {"this_property": ["Our DFT code, r²SCAN single point, 7 runs: from 7 s (12 atoms, 64 k-points) to 78 s (48 atoms, 1 k-point, spin-polarised, charged cell) on 4 vCPUs, summing to 5.0 min.", "Our DFT code, HSE06 single point with band energies (12 atoms, 32 k-points, bands at 1 k-point): 22 s on 16 vCPUs (AMD EPYC).", "Our DFT code, r²SCAN single point with band energies (12 atoms, 108 k-points, bands at 4 k-points): 10 s on 4 vCPUs (AMD EPYC).", "Our DFT code, r²SCAN DFPT Γ-point phonons, permittivity and Born charges with their ground state (12 atoms, 64 k-points, further k-points of its own for the field's response): 19 s on 16 vCPUs (AMD EPYC).", "pydefect, finite-size charge corrections, 28 runs: 2 to 4 s each on 4 vCPUs, summing to 75 s.", "Its runs, timed or not, include those on the perfect crystal, and any on an element, but not those behind its hull of competing phases."]}}